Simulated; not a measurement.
{"formula": "Fe5Co3", "space_group": "Pmmm", "property": "Bader charges", "method": {"name": "r²SCAN, with Bader's analysis of the density", "program": "our DFT code", "known_error": "In our tests on over 100 crystals, our DFT code's and VASP's mean charges of an element differed by 0.01 e in the median, and by about 0.3 e at most, in perchlorates, where our DFT code's match a calculation with all the electrons."}, "notes": ["Sites are numbered by element in the order of the structure's list, and are given only where an element's atoms differ by 0.05 e or more.", "A Bader charge is not an oxidation state: in a salt it's usually smaller, and in an alloy it also counts how the atoms share the space.", "Our own script averages the atoms' charges, and gives any maximum of the density on a bond between two like atoms of a non-metal or metalloid to those atoms.", "Electrons between the atoms, as in an electride, count as an atom's unless the density has a maximum there.", "The remaining notes are on the crystal's structure and ground state.", "r²SCAN can give a metal moments that are too large, or that the real one lacks, and can choose the wrong order."], "values": {"mean_charges_e": {"Fe": 0.16, "Co": -0.26}, "charges_of_unlike_sites_e": {"Fe1": 0.14, "Fe2": 0.26, "Fe3": -0.03, "Fe4": 0.2}, "mean_basin_volumes_Å3": {"Fe": 11.1, "Co": 11.9}}, "structure": {"cell": {"a": 2.83, "b": 4.016, "c": 8.039}, "sites": [["Fe", "1a", 0, 0, 0], ["Fe", "1c", 0, 0, 0.5], ["Fe", "1f", 0.5, 0.5, 0], ["Fe", "2r", 0, 0.5, 0.2511], ["Co", "1h", 0.5, 0.5, 0.5], ["Co", "2s", 0.5, 0, 0.2514]], "relaxed_in": "r²SCAN", "starting_structure": "a calculated one from the Alexandria database"}, "ground_state": {"method": "r²SCAN", "program": "our DFT code", "energy_above_hull_meV_per_atom": 0, "magnetic_order": "ferromagnetic"}, "run_times": {"this_property": ["Our DFT code, r²SCAN single point with Bader charges (8 atoms, 936 k-points, spin-polarised): 54 s on 16 vCPUs (Intel Xeon)."]}}